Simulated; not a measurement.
{"formula": "MgCd3Te4", "space_group": "P-43m", "property": "Seebeck coefficient against doping and temperature", "of": {"carriers": "electrons"}, "method": {"name": "Boltzmann equation at a constant relaxation time, on HSE06's bands with spin–orbit coupling, as our own script fitted them to its levels and r²SCAN's", "program": "The DFT code and BoltzTraP2 26.3.1"}, "notes": ["BoltzTraP2 interpolated the bands from 60 k-points that symmetry leaves distinct, and misses further points near the edges by about 1 meV.", "Each mass is that of one parabolic band with as many electrons and the same conductivity or Seebeck coefficient.", "While one sign of carrier conducts, the coefficient depends on how the relaxation time changes with energy, and not on its length. The second set of values has scattering in proportion to the density of states, which in doped crystals missed measurements by more, nearly always falling short, and sometimes had the wrong sign.", "The highest power factor is sought among the dopings of 10¹⁷ to 10²¹ per cm³ that give the coefficient the carriers' own sign, and leave the Fermi level within 0.5 eV of the gap.", "Doping only moves the Fermi level in the static crystal's bands, which is crude at 10²¹ per cm³. Phonon drag and polarons are left out, and whether the crystal can be so doped or so heated isn't calculated.", "The remaining notes are on the crystal's structure and ground state.", "The gap in r²SCAN+rVV10 is typically 20 to 30% too narrow, by our tests.", "With spin–orbit coupling a gap in r²SCAN+rVV10 is usually too narrow, so it needn't be nearer the real one than the gap without."], "caution": "Some of these results are doubtful; see the notes after them.", "values": {"net_doping_per_cm3": [1e+18, 1e+19, 1e+20, 1e+21], "seebeck_coefficient_microvolt_per_K": {"300 K": [-232, -81, -22, null], "600 K": [-322, -145, -45, null], "900 K": [-378, -193, -70, null]}, "seebeck_coefficient_with_scattering_by_density_of_states_microvolt_per_K": {"300 K": [-183, -48, -4, null], "600 K": [-266, -96, -9, null], "900 K": [-317, -134, -15, null]}, "conductivity_over_relaxation_time_1e18_per_ohm_m_s": {"300 K": [0.21, 1.9, 13, null], "600 K": [0.19, 1.8, 13, null], "900 K": [0.18, 1.7, 13, null]}, "undoped_seebeck_coefficient_microvolt_per_K": {"900 K": -609}, "undoped_seebeck_coefficient_with_scattering_by_density_of_states_microvolt_per_K": {"900 K": -943}, "undoped_conductivity_over_relaxation_time_1e18_per_ohm_m_s": {"900 K": 0.00011}, "undoped_carriers_of_each_sign_per_cm3": {"900 K": 510000000000000.0}, "fermi_level_above_the_conduction_band_bottom_eV": {"300 K": [0.0, 0.12, 0.47, null], "600 K": [-0.06, 0.1, 0.46, null], "900 K": [-0.15, 0.06, 0.45, null]}, "conductivity_mass_in_electron_masses": {"300 K": [0.13, 0.15, 0.22, null], "600 K": [0.14, 0.15, 0.22, null], "900 K": [0.16, 0.16, 0.22, null]}, "seebeck_mass_in_electron_masses": {"300 K": [0.13, 0.13, 0.16, null], "600 K": [0.13, 0.13, 0.16, null], "900 K": [0.14, 0.14, 0.17, null]}, "highest_power_factor_over_relaxation_time_1e10_W_per_m_K2_s": {"300 K": 1.4, "600 K": 3.8, "900 K": 6.9}, "doping_at_that_power_factor_per_cm3": {"300 K": 4e+18, "600 K": 1e+19, "900 K": 2e+19}, "seebeck_coefficient_at_that_power_factor_microvolt_per_K": {"300 K": -132, "600 K": -137, "900 K": -136}, "gap_of_these_bands_eV": 1.7}, "structure": {"cell": {"a": 6.496}, "sites": [["Mg", "1a", 0, 0, 0], ["Cd", "3c", 0, 0.5, 0.5], ["Te", "4e", 0.2472, 0.2472, 0.2472]], "relaxed_in": "r²SCAN+rVV10", "starting_structure": "an ordered model of a disordered alloy, made by putting other elements into a structure from the Materials Project or the Crystallography Open Database and relaxing it with the learned potential PET-OMat"}, "ground_state": {"method": "r²SCAN+rVV10", "program": "dft", "energy_above_hull_meV_per_atom": 2, "magnetic_order": "none"}, "notes_on_the_results": {"notes": ["The bands are r²SCAN's, corrected by a fit to HSE06's own levels at 34 k-points. Near the edges the fit misses a point that is left out of it by about 1 meV, on average.", "The bands have a gap of 1.70 eV, against a gap of 1.41 eV in r²SCAN with spin–orbit coupling.", "Within 0.3 eV of their bottom, the conduction bands have minima at Γ (one valley).", "The undoped values hang on the gap, and the coefficient above all on the assumption that electrons and holes have the same relaxation time. At 900 K they hold only for a perfect crystal, since a real one's defects can outnumber so few carriers. At 900 K the coefficient can be tens of μV/K off, since the sums count no state over 18 kT from the Fermi level. At 300 and 600 K the gap is too wide for the sums to give them.", "A null Seebeck coefficient at one doping is where the Fermi level would lie over 0.5 eV beyond the gap, which wasn't calculated."], "on_the_method": {"known_error": "In our only tests with gaps over 1 eV in r²SCAN, on three oxides and TiCoSb, whose gaps reach 2.2 eV, it fell short of all 14 measured coefficients, typically by a third."}}, "run_times": {"this_property": ["r²SCAN single point, 2 runs (8 atoms): 6 s (32 k-points) and 10 s (128 k-points) on 4 vCPUs (AMD EPYC).", "r²SCAN single point with band energies, 2 runs (8 atoms, 32 k-points): 8 s (bands at 8 k-points) and 9 s (bands at 19 k-points) on 4 vCPUs (AMD EPYC).", "r²SCAN+SOC single point with band energies, 3 runs (8 atoms, 32 k-points): from 10 s (bands at 14 k-points) to 22 s (bands at 46 k-points) on 16 vCPUs (AMD EPYC), summing to 46 s.", "r²SCAN+SOC single point with band energies, 2 runs (8 atoms, 32 k-points): 15 s (bands at 4 k-points) and 23 s (bands at 10 k-points) on 4 vCPUs (AMD EPYC).", "Gaussian-process model of a hybrid's correction to the bands, 3 runs: 1 to 2 s each on 4 vCPUs (AMD EPYC), summing to 5 s.", "HSE06+SOC single point with band energies, 3 runs (8 atoms, 3×3×3 k-mesh, light settings): from 1.8 min (bands at 9 k-points) to 4.2 min (bands at 12 k-points) on 32 vCPUs, summing to 9.7 min.", "BoltzTraP2, band interpolation and Boltzmann transport (8 atoms, 16 bands, 60 irreducible k-points): 7 s on 4 vCPUs (AMD EPYC).", "BoltzTraP2, band interpolation and search for valleys (8 atoms, 16 bands, 60 irreducible k-points): 5 s on 4 vCPUs (AMD EPYC).", "Together these used 5.4 vCPU-hours."]}}